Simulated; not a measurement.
{"formula": "Cs2KUBr6", "space_group": "Fm-3m", "property": "relaxed structure and formation energy", "method": {"name": "r²SCAN+U (U = 1 eV on uranium)", "program": "dft", "known_error": "On oxides and halides of Ce and uranium in our tests, it missed measured formation enthalpies by 0.04 eV per atom on average."}, "notes": ["A learned potential took the relaxation's first steps, and DFT finished it. No distortion of lower symmetry was looked for, except any that an order of spins or orbitals brings, so the crystal may be unstable against one.", "The values with spin–orbit coupling rest on a further run, with no atom moved and the spins started along c. All the others leave it out.", "The hull is built from a list of measured and predicted phases of these elements, in the same method. Most of those were relaxed by a learned potential and then loosely by DFT, which in a few left the potential's cell as it was.", "The energies of the metals with a U, and of O₂, F₂ and Cl₂, each have a shift that is fitted to measured formation enthalpies.", "The formation energy is relative to bcc Cs, bcc K, uranium's fitted energy and solid Br₂.", "Our list of phases has no other structure of this formula, so none was compared.", "The moments on uranium are the spins alone, without the orbital moment, which opposes the spin and is usually as large or larger. The real moments on uranium, and their order, may be quite different, or they may vanish.", "Uranium has no stable isotope, so this crystal is radioactive.", "The formation energy isn't corrected for spin–orbit coupling.", "In our tests on UO₂, CeO₂ and CeF₃, the gap in r²SCAN+U was about 1 to 3 eV too narrow (against the measured gaps in Chen and Kaltsoyannis, J. Phys. Chem. C 126, 11426, 2022; Lukens et al., Chemical Science, 2023; and Itoh et al., Journal of Luminescence, 2009).", "With spin–orbit coupling a gap in r²SCAN+U is usually too narrow, so it needn't be nearer the real one than the gap without.", "r²SCAN+U can choose the wrong magnetic order, or give one to a crystal that really has none."], "caution": "Some of these results are doubtful; see the notes after them.", "values": {"formation_energy_eV_per_atom": -1.956, "energy_above_hull_meV_per_atom": 29, "band_gap_eV": 2.3, "gap_is_direct": false, "least_direct_gap_eV": 2.32, "density_g_per_cm3": 3.92, "volume_Å3_per_atom": 43.33, "magnetic_order": "ferromagnetic", "kind_of_order_is_decided_in_this_method": false, "net_moment_μB_per_formula_unit": 3.0, "band_gap_with_spin_orbit_eV": 2.05, "dimensions_of_bonding": 3, "is_polar": false, "nearest_neighbours_Å": {"U–Br": 2.9, "K–Br": 3.11, "Cs–Br": 4.25}, "neighbours": {"Cs": "12 Br at 4.25 Å [CsBr₁₂ cuboctahedron]", "K": "6 Br at 3.11 Å [KBr₆ octahedron]", "U": "6 Br at 2.90 Å [UBr₆ octahedron]", "Br": "1 U at 2.90 Å, 1 K at 3.11 Å and 4 Cs at 4.25 Å"}, "lowest_mixture_of_other_formulas": [{"formula": "Cs3UBr6", "space_group": "P2_1/c", "share_of_atoms": 0.667, "formation_energy_eV_per_atom": -2.001, "structure_is_by_analogy": true}, {"formula": "K2UBr5", "space_group": "Pnma", "share_of_atoms": 0.267, "formation_energy_eV_per_atom": -1.945, "structure_is_from": "the Materials Project"}, {"formula": "KBr", "space_group": "Fm-3m", "share_of_atoms": 0.067, "formation_energy_eV_per_atom": -1.988, "structure_is_from": "the Materials Project"}], "energy_above_that_mixture_meV_per_atom": 29}, "structure": {"cell": {"a": 12.012}, "sites": [["Cs", "8c", 0.25, 0.25, 0.25], ["K", "4a", 0, 0, 0], ["U", "4b", 0.5, 0.5, 0.5], ["Br", "24e", 0.2589, 0, 0]], "relaxed_in": "r²SCAN+U (U = 1 eV on uranium)", "before_relaxation": {"source": "a calculated one from the Alexandria database", "space_group": "Fm-3m", "cell": {"a": 12.125}, "sites": [["Cs", "8c", 0.25, 0.25, 0.25], ["K", "4a", 0, 0, 0], ["U", "4b", 0.5, 0.5, 0.5], ["Br", "24e", 0.2612, 0, 0]]}}, "notes_on_the_results": {"notes": ["The magnetic order is undecided, since the lowest states are too close to rank with confidence. The spins lie 8.5 Å or more apart and hardly couple, so they would be paramagnetic at all but the lowest temperatures.", "Occupations of the f shells' natural orbitals, out of 1 for each spin, with U = 1 eV on uranium: U, majority 1.00 × 3, 0.04 × 3, 0.00 and minority 0.04 × 3, 0.01 × 3, 0.00. These 5f orbitals are found without spin–orbit coupling, which would mix them, so the real states are combinations of them.", "The electrons with a U may settle in several states, and this is the lowest that a search found in this cell.", "The band gap is indirect, from L to Γ. Both edges of the gap belong to the majority spin. The least direct gap within one spin lies at Γ."]}, "run_times": {"relaxation_and_ground_state": ["The learned potential PET-OMat, first guess at the structure, which DFT may not use (10 atoms): 8 s on 4 vCPUs (AMD EPYC).", "r²SCAN+U single point, 8 runs: from 10 s (10 atoms, 16 k-points, light settings) to 43 s (20 atoms, 8 k-points, spin-polarised, light settings) on 4 vCPUs (Intel Xeon), summing to 3.1 min.", "r²SCAN+U search for the lowest filling of the orbitals, 2 runs (10 atoms, 2×2×2 k-mesh, spin-polarised, light settings): 12 to 13 s each on 4 vCPUs (Intel Xeon).", "r²SCAN+U relaxation (10 atoms, 3×3×3 k-mesh, spin-polarised, 6 steps): 83 s on 4 vCPUs (Intel Xeon).", "r²SCAN+U relaxation, 3 runs (spin-polarised, 2 steps): from 19 s (10 atoms, 128 k-points) to 66 s (20 atoms, 64 k-points) on 16 vCPUs (Intel Xeon), summing to 2.0 min.", "r²SCAN+U single point with band energies (10 atoms, 128 k-points, bands at 22 k-points, spin-polarised): 19 s on 16 vCPUs (Intel Xeon).", "r²SCAN+U single point with band energies, 2 runs (10 atoms, spin-polarised): 31 s (16 k-points, bands at 9 k-points) and 55 s (128 k-points, bands at 12 k-points) on 4 vCPUs (Intel Xeon).", "r²SCAN+U+SOC single point with band energies, 2 runs (10 atoms, 16 k-points): 59 s (bands at 9 k-points) and 3.0 min (with a search for the band edges over many further k-points) on 16 vCPUs (Intel Xeon).", "Together these used 2.1 vCPU-hours."]}}